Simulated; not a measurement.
{"formula": "Mn3Ge", "space_group": "Pm-3m", "property": "surface energy and work function", "of": {"face": "(1 0 0)", "terminations": ["Ge, with Mn at 0.14 Å beneath it as cut", "2 Mn, with Mn at 1.81 Å beneath it as cut"]}, "method": {"name": "r²SCAN on a slab", "program": "dft", "known_error": "In our r²SCAN tests on four faces of Fe and Ni, work functions were 0.25 to 1.0 eV too low, and Fe's mean surface energy matched measurement; other magnets' are untested."}, "notes": ["The slab was started in the crystal's magnetic order, and no other was tried at the face.", "The surface stress is rough: in our test on one face of a metal, it went from 0.8 to 1.9 N/m with the mesh and the thickness.", "The moments are sizes, for each element's outermost atoms, however deep those lie. Each is within a sphere whose radius is about 0.4 of its atom's shortest bond, so a change in that bond at the face changes the value by that alone.", "The cut breaks 27.2 Mn–Ge (2.63 Å) and 27.2 Mn–Mn (2.73 Å) bonds per nm², for the two new faces together.", "The slab's two sides differ, so its energy and stress are their means, and any pair of numbers is in the order of the terminations.", "The slab is bare and stoichiometric. A learned potential (PET-OMat) chose its cut and starting positions, from which r²SCAN relaxed it, with its middle held. A reconstruction may have been missed, and no other thickness was tried.", "The remaining notes are on the crystal's structure and ground state.", "A real form can lie above another if it is made at high pressure or temperature. DFT can also misrank two forms, as r²SCAN puts rutile above anatase, and hcp Co above bcc.", "A non-collinear magnetic order, of which none was calculated, may be lower.", "r²SCAN can give a metal moments that are too large, or that the real one lacks, and can choose the wrong order.", "r²SCAN's large moments on Mn made several metals' volumes over 5% too large in our tests."], "caution": "The crystal's structure or ground state is in some doubt; see the notes after the results.", "structure": {"cell": {"a": 3.809}, "sites": [["Mn", "3c", 0, 0.5, 0.5], ["Ge", "1a", 0, 0, 0]], "relaxed_in": "r²SCAN", "starting_structure": "a calculated one from the Materials Project", "slab": {"atoms": 16, "thickness_A": 15.0, "surface_cell": {"a": 3.84, "b": 3.84, "gamma": 90.0}}}, "values": {"mean_surface_energy_J_per_m2": 1.53, "work_function_eV": [4.25, 4.34], "mean_tensile_surface_stress_averaged_over_directions_N_per_m": 0.5, "outer_atoms_move_out_from_slab_middle_A": [{"Ge": -0.03}, {"Mn": 0.0}], "moment_within_spheres_of_topmost_atoms_μB": [{"Mn": 3.97}, {"Mn": 4.02}], "their_moment_within_spheres_in_the_crystal_μB": [{"Mn": 3.51}, {"Mn": 3.32}]}, "ground_state": {"method": "r²SCAN", "program": "dft", "energy_above_hull_meV_per_atom": 21, "magnetic_order": "antiferromagnetic"}, "notes_on_the_results": {"notes": ["Another cut of this face gives 1.58 J/m², as the mean of its two sides.", "The remaining notes are on the crystal's structure and ground state.", "Another structure of this formula, one from our own calculations in space group I4/mmm, lies 15 meV per atom below the crystal.", "In its magnetic order, a distortion strains the crystal by up to 1.4% and shifts atoms by up to 0.07 Å, which is averaged out in the structure that is given."]}, "run_times": {"this_property": ["The learned potential PET-OMat, first guess at the structure, which DFT may not use (8 atoms): 10 s on 4 vCPUs (Intel Xeon).", "The learned potential PET-OMat, screening and relaxations of candidate slabs, 3 runs (at most 96 atoms): from 34 s (1 face) to 56 s (8 faces) on 16 vCPUs, summing to 2.2 min.", "r²SCAN relaxation in a fixed cell, 5 runs (spin-polarised, cell with vacuum): from 31 s (16 atoms, 100 k-points, 5 steps) to 2.2 min (32 atoms, 35 k-points, 6 steps) on 16 vCPUs (AMD EPYC), summing to 7.1 min.", "r²SCAN single point (40 atoms, 60 k-points, spin-polarised, cell with vacuum): 6 s on one H100 GPU.", "r²SCAN single point, 3 runs (8 atoms, spin-polarised): from 48 s (2,025 k-points) to 5.6 min (1,800 k-points) on 4 vCPUs (Intel Xeon), summing to 8.9 min.", "r²SCAN single point, 4 runs (spin-polarised, cell with vacuum): from 26 s (16 atoms, 225 k-points) to 2.4 min (32 atoms, 80 k-points) on 16 vCPUs (AMD EPYC), summing to 5.9 min.", "Together these used 4.7 vCPU-hours and 6 s of an H100.", "These runs were for 5 cuts of its faces together."]}}